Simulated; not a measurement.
{"formula": "La2MnFeO6", "space_group": "P-1", "property": "magnetic ground state among collinear orders", "method": {"name": "r²SCAN+U (U = 1.7 eV on Mn and 2.5 eV on Fe)", "program": "dft", "known_error": "On oxides and halides with a U in our tests, it told rightly whether a magnet has a net moment or is an antiferromagnet in 158 of 184, missed measured ordered moments by 0.3 μB on average, and gave an order to 10 of 11 that really have none. Its competing phases and elements may have used any of our builds. Put on one zero, their energies agreed within 0.13 meV per atom in nine of ten, but about one magnetic run in fifty ended in another state."}, "notes": ["The moments are spins alone, and a site's is that within a sphere whose radius is about 0.4 of its atom's shortest bond.", "The crystal's structure is within 0.1 Å of space group R-3.", "In our tests on oxides, the gap in r²SCAN with a U missed measured ones by 0.5 eV on average, and was about as often too wide as too narrow."], "caution": "Some of these results are doubtful; see the notes after them.", "values": {"magnetic_order": "ferromagnetic", "kind_of_order_is_decided_in_this_method": false, "net_moment_μB_per_formula_unit": 7.0, "magnetisation_T": 0.68, "site_moments_μB": {"Mn": 2.82, "Fe": 3.31}, "list_of_orders": [{"order": "parallel spins", "energy_meV_per_magnetic_atom": 0}, {"order": "spins opposed in none of the Fe–Mn pairs at 3.87 Å, half at 3.92 Å and none at 3.94 Å", "energy_meV_per_magnetic_atom": 16.6}, {"order": "spins opposed in none of the Fe–Mn pairs at 3.87 Å, all at 3.92 Å and none at 3.94 Å", "energy_meV_per_magnetic_atom": 35}, {"order": "spins opposed in all of the Fe–Mn pairs at 3.87 Å, none at 3.92 Å and none at 3.94 Å", "energy_meV_per_magnetic_atom": 38}, {"order": "Fe opposed to Mn (spins opposed in all of the Fe–Mn pairs at 3.87 Å, all at 3.92 Å and all at 3.94 Å)", "energy_meV_per_magnetic_atom": 122}]}, "structure": {"cell": {"a": 5.436, "b": 5.448, "c": 5.497, "alpha": 61.3, "beta": 61.51, "gamma": 62.11}, "sites": [["La", "2i", 0.2506, 0.2495, 0.2498], ["Mn", "1a", 0, 0, 0], ["Fe", "1h", 0.5, 0.5, 0.5], ["O", "2i", 0.1697, 0.77, 0.3081], ["O", "2i", 0.2391, 0.695, 0.8281], ["O", "2i", 0.3077, 0.1795, 0.7654]], "relaxed_in": "r²SCAN+U (U = 1.7 eV on Mn and 2.5 eV on Fe)", "starting_structure": "a calculated one from the Open Quantum Materials Database"}, "ground_state": {"method": "r²SCAN+U", "program": "dft", "energy_above_hull_meV_per_atom": 44}, "notes_on_the_results": {"notes": ["A second start reached a lower form with another magnetic state, so the kind of order isn't decided.", "By their coarse meshes of k-points, the list's energies can be several meV off.", "Started from a learned potential's guess instead, DFT relaxes the crystal into another form, with space group C2/m and 12.24 Å³ per atom, which is 23 meV per atom lower, and which the energy above the hull doesn't count. That form is antiferromagnetic, with moments of up to 3.92 μB within atomic spheres.", "The pairs that O bridges at over 140° are Fe–O–Mn at 3.87 to 3.94 Å (157 to 159°).", "This is the lowest state found from 14 collinear starts. The list's distances and energies, per Mn or Fe atom, are from rougher runs with fewer k-points, on the structure relaxed from parallel spins. With the two compared states relaxed and with the full k-points, the best other state of short period (spins opposed in none of the pairs at 3.87 Å, all at 3.92 Å and none at 3.94 Å) lies 29 meV per Mn or Fe atom higher. An order that turns over less often, as with two layers up and two down, or unevenly, as with one spin in four, lies closer to parallel spins, at +13.9 meV per Mn or Fe atom with the full k-points, but isn't counted as the best other state. The list leaves out further states, from +45 up.", "The electrons with a U may settle in several states, and this is the lowest that a search found in this cell."]}}